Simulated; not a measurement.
{"formula": "La3Ga5SiO14", "space_group": "P3", "property": "band gap", "method": {"name": "HSE06, without phonons or spin–orbit coupling, but for the values that name the coupling", "program": "dft"}, "notes": ["Coordinates of k are in the reciprocal axes of the conventional cell."], "values": {"band_gap_eV": 5.54, "gap_type": "direct", "valence_top_at": "Γ", "conduction_bottom_at": "Γ", "least_direct_gap_eV": 5.54, "band_gap_with_spin_orbit_eV": 5.54}, "structure": {"cell": {"a": 8.182, "c": 5.086}, "sites": [["La", "3d", 0.329, 0.0819, 0], ["Ga", "1a", 0, 0, 0.4862], ["Ga", "1b", "1/3", "2/3", 1.0194], ["Ga", "3d", 0.098, 0.6648, 0.5038], ["Si", "1c", "2/3", "1/3", 0.5542], ["O", "1a", 0, 0, 0.8424], ["O", "1c", "2/3", "1/3", 0.2372], ["O", "3d", -0.0067, 0.7928, 0.3346], ["O", "3d", 0.121, 0.5078, 0.2707], ["O", "3d", 0.2122, 0.4378, 0.7992], ["O", "3d", 0.5137, 0.3811, 0.6917]], "relaxed_in": "r²SCAN", "starting_structure": "a calculated one from the Materials Project"}, "ground_state": {"method": "r²SCAN", "program": "dft", "energy_above_hull_meV_per_atom": 1, "band_gap_eV": 4.48, "magnetic_order": "none"}, "notes_on_the_results": {"notes": ["The valence bands are as high at a point near k = (0.2, 0, 0), to within 0.01 eV.", "Spin–orbit coupling doesn't change the gap in r²SCAN on this structure, and so is taken not to change HSE06's."], "on_the_method": {"known_error": "In our tests on crystals other than halides to which it gave 4 to 6 eV, HSE06 missed 14 measured band gaps by 0.4 eV on average, nearly always too narrow, and 28 edges of absorption by as much, either way."}}, "run_times": {"this_property": ["HSE06 single point with band energies (23 atoms, 24 k-points, bands at 1 k-point): 31 s on 16 vCPUs (AMD EPYC).", "r²SCAN+SOC single point with band energies (23 atoms, 36 k-points, with a search for the band edges over many further k-points): 62 s on 16 vCPUs (AMD EPYC).", "Together these used 25 vCPU-minutes.", "Of these, the runs added for a study of the band edges with spin–orbit coupling (methods run: r²SCAN+SOC) used 17 vCPU-minutes.", "A calculation may also rest on runs that weren't added for it."]}}